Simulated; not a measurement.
{"property": "migration barrier of a dopant or an impurity", "host": "YF3", "host_structure": "orthorhombic", "guest": "Cr", "defect": "interstitial Cr", "charge": 3, "unpaired_electrons": 3, "choice_of_charge": "A rough first look in r²SCAN tried the charges +3, +2, +1 and 0. This one was taken as the lowest of those over part of the gap. It needn't be the stable one at a given Fermi level.", "definition": "The highest point of the lowest path that was found on which the guest can travel without end in at least one direction, counted from the defect's lowest form (a form is a relaxed local minimum), at a fixed charge and spin. As for diffusion in equilibrium, the path needn't pass through that form, though a guest that starts there has to get out of it first. The guest may take a host atom's site while that atom stays beside it (within 3.3 Å for the lowest form, unless the path has a lower one, and about 4.6 Å on the way, or 0.3 Å more in the larger cell). It leaves out the energy to form the defect, and any trapping at others.", "method": "Plane-wave PAW DFT in our DFT code, on the host's r²SCAN lattice, with the supercell fixed and all atoms free. Forms were relaxed from many starts and joined by climbing-image elastic bands, in r²SCAN at 420 eV, in 64 sites with one mean-value k-point. The search then went on from its low forms and hops in 256 sites with the Γ point. In all it took 210 relaxations and 182 bands in r²SCAN. r²SCAN's barrier is from single points on the deciding structures, at 520 eV with one mean-value k-point. HSE06's adds to each of those the change from r²SCAN to HSE06 in the 64-site cell, where both relaxed the forms and the bands. HSE06 had no search of its own. The number of unpaired electrons was held, and a path on which it changes could be lower. A charged cell has a uniform background, and no correction, which would nearly cancel in a barrier. There is no zero-point, thermal, spin–orbit or added dispersion term.", "known_errors": "Against measured barriers of interstitials, r²SCAN missed 13 in covalent semiconductors, mostly silicon, by 0.11 eV on average (at worst 0.75 too low); 5 of H, Li and He in TiO₂, SnO₂ and In₂O₃ by 0.42 eV on average (at worst 1.15 too low); and 10 loosely measured ones, most in nitrides, by 0.43 eV on average (at worst 1.15 too low). HSE06 did about as well. None was of a halogen or in HfO₂, ZrO₂ or Al₂O₃, and a measured barrier can include trapping or be along a harder direction. The search can miss a lower form or path. A second one, with other random starts and twice the effort, moved 3 of 97 barriers by over 0.1 eV. VASP, on the same structures, came within 0.02 eV of 18 r²SCAN barriers of closed-shell defects in hosts with a gap, on average, and 0.11 at worst.", "doubts": ["Some of these results are doubtful; see the notes after them."], "migration_barrier_eV": {"r2SCAN": 2.53, "HSE06": null}, "r2SCAN_barrier_is_for_travel": "along [0 1 0]", "why_null": {"HSE06": "In the smaller cell the highest point of its hop was an end that had to be held in place, so HSE06's change wasn't taken at a saddle."}, "directions": {"about": "These are r²SCAN's as relaxed, and those by extent count from form A. Directions and planes are in the conventional cell, and stand for their equivalents, which together may span more dimensions than one path does. All but the lowest had a lighter search, and so are upper bounds.", "r2SCAN_barriers_by_extent_of_travel_eV": {"along [0 1 0]": 2.53, "in all three dimensions": 2.86}}, "path": {"about": "Structures and energies here are r²SCAN's as relaxed, before the final single points, and energies count from form A. A letter stands for all of a form's copies by symmetry, and a hop may be taken either way. Up to five of the lowest forms are listed, with those on the path. Other atoms than those named may lie well off their sites.", "forms": {"A": {"r2SCAN_energy_eV": 0.0, "is": "Cr between the sites. Nearest to the guest are 6 F at 1.86 to 1.90 Å."}, "B": {"r2SCAN_energy_eV": 1.26, "is": "Cr between the sites. Nearest to the guest are 6 F at 1.86 to 1.94 Å."}, "C": {"r2SCAN_energy_eV": 1.27, "is": "Cr between the sites. Nearest to the guest are 6 F at 1.84 to 1.92 Å."}, "D": {"r2SCAN_energy_eV": 1.36, "is": "Cr between the sites. Nearest to the guest are 6 F at 1.85 to 1.99 Å."}, "E": {"r2SCAN_energy_eV": 1.39, "is": "Cr between the sites. Nearest to the guest are 6 F at 1.87 to 1.95 Å."}, "F": {"r2SCAN_energy_eV": 1.94, "is": "Cr between the sites. Nearest to the guest are 6 F at 1.82 to 1.90 Å."}}, "hops": [{"hop": 1, "between": ["A", "C"], "largest_moves": "Cr by 1.5 Å", "r2SCAN_energies_along_it_eV": [0.0, 0.23, 0.88, 1.48, 1.46, 1.78, 1.41, 1.27]}, {"hop": 2, "between": ["C", "F"], "largest_moves": "F by 1.0 Å, Cr by 1.0 Å, F by 0.9 Å and F by 0.8 Å", "r2SCAN_energies_along_it_eV": [1.27, 1.67, 2.53, 2.15, 1.99, 1.94], "is_the_highest": true, "its_moments_or_occupations_change_on_the_way": true}], "a_sequence_of_hops_that_repeats": [1, 2, 2, 1], "at_the_highest_saddle": "Nearest to the guest are 5 F at 1.83 to 1.90 Å."}, "r2SCAN_as_relaxed_by_sites_in_the_supercell_eV": {"64": 2.5, "256": 2.53, "64, for the larger cell's form and saddle": 2.71}, "structures": {"about": "The cells are the host's r²SCAN ones. The atoms are those within 4.5 Å of the guest, in Å from it, as r²SCAN relaxed them. The saddle needn't lie beside the lowest form.", "space_group": "Pnma (62)", "conventional_cell_ang": [[6.374, 0.0, 0.0], [0.0, 6.862, 0.0], [0.0, 0.0, 4.377]], "supercell_ang": [[12.748, 0.0, -8.754], [-12.748, 0.0, -8.754], [0.0, 13.723, 8.754]], "lowest_form": ["Cr 0.00 0.00 0.00", "F -0.27 -1.75 -0.59", "F 0.27 1.75 0.59", "F 0.90 0.47 -1.59", "F -0.90 -0.47 1.59", "F -1.76 0.41 -0.58", "F 1.76 -0.41 0.58", "F 1.01 0.43 2.82", "F -1.01 -0.43 -2.82", "Y -2.46 -1.94 0.38", "Y 2.46 1.94 -0.38", "Y -1.06 1.87 -2.42", "Y 1.06 -1.87 2.42", "Y -0.82 1.85 2.70", "Y 0.82 -1.85 -2.70", "F -0.89 -2.95 1.68", "F 0.89 2.95 -1.68", "F 2.09 -2.94 0.64", "F -2.09 2.94 -0.64", "F 2.88 -1.69 -1.74", "F -2.88 1.69 1.74", "F 3.29 1.70 1.73", "F -3.29 -1.70 -1.73", "F -4.10 -0.42 0.52", "F 4.10 0.43 -0.52", "F 1.10 3.03 2.75", "F -1.10 -3.03 -2.75", "F 1.03 -3.85 -1.66", "F -1.03 3.85 1.66", "Y 4.02 -1.74 0.24", "Y -4.02 1.74 -0.24", "F 3.20 -1.62 2.53", "F -3.20 1.62 -2.53", "F -2.14 0.41 3.84", "F 2.14 -0.41 -3.84", "F -0.23 -1.70 4.12", "F 0.23 1.70 -4.12", "F -2.14 -3.92 -0.50", "F 2.14 3.92 0.50"], "highest_saddle": ["Cr 0.00 0.00 0.00", "F 1.76 0.38 0.33", "F -0.92 -1.08 -1.15", "F -1.55 0.21 0.98", "F -0.59 1.37 -1.13", "F 0.25 -1.53 1.10", "F 0.20 2.11 1.17", "Y 0.60 0.43 2.69", "F 1.93 -0.89 -2.00", "Y 0.24 0.31 -3.09", "Y -2.99 0.25 -0.86", "F 1.02 -3.11 -0.81", "F 2.13 1.51 -2.17", "F 2.31 -1.00 2.43", "F -2.97 -1.86 0.03", "Y -1.18 -3.31 -0.19", "F -1.98 0.29 -3.01", "F -0.95 -0.95 3.40", "F -2.86 2.32 0.01", "Y 3.64 0.30 -0.86", "F 0.13 -1.93 -3.23", "F 2.42 1.62 2.42", "F 3.33 -1.83 0.04", "F 1.08 3.66 -0.80", "Y -1.10 3.75 -0.18", "F -1.05 1.57 3.44", "F 0.15 2.52 -3.19", "Y 2.13 -3.15 1.48", "F 3.38 2.41 0.03", "F -2.03 -3.12 2.08", "F -2.12 -3.18 -2.24"]}, "notes_on_the_results": {"doubts": ["The lowest form's or the saddle's largest moves, in the smaller cell and then in HSE06, add up to over 0.8 Å, so HSE06's value is less sure."]}, "warnings_in_any_run_including_those_set_aside": {"cutoff_below_recommended": "The cutoff of 420 eV is below the recommended 500 eV.", "changed_orbitals": "An atom's p, d or f electrons moved to other orbitals or atoms between two SCF runs.", "changed_spin": "The magnetic moment of an atom or the cell changed by 0.2 Bohr magnetons between two SCF runs.", "neb_electronic_states": "The barrier may be based on energies from two different electronic states.", "neb_end_point": "The last end point has a residual force of 1.77 eV/Å, so the barrier from this end point is underestimated.", "barrier_in_doubt": "The path is highest at an end point, so it has no barrier, to the accuracy of force_tolerance."}, "run_times": ["a first look at one charge, with several r²SCAN relaxations side by side, in our DFT code (65 atoms): 321 s on 16 vCPUs (AMD EPYC).", "a stretch of the search, which is many r²SCAN relaxations and elastic bands, in our DFT code, 7 runs (65 to 257 atoms): 1,679 to 6,293 s each on 16 vCPUs (AMD EPYC).", "r²SCAN single point, in our DFT code, 4 runs (65 atoms): 12 to 29 s each on 16 vCPUs (AMD EPYC).", "r²SCAN single point, at the higher cutoff and on the finer mesh, in our DFT code, 5 runs (257 atoms): 163 to 216 s each on 16 vCPUs (AMD EPYC).", "relaxations in r²SCAN and then in HSE06, in our DFT code (65 atoms): 119 s on 16 vCPUs (AMD EPYC).", "elastic bands in r²SCAN and then in HSE06, with their ends' relaxations, in our DFT code, 4 runs (65 atoms): 467 to 604 s each on 16 vCPUs (AMD EPYC).", "HSE06 single point, in our DFT code (65 atoms): 83 s on 16 vCPUs (AMD EPYC)."]}